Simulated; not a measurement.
{"formula": "Fr2CrH4F10", "space_group": "P2_1/c", "property": "electric field gradients and quadrupole couplings", "method": {"name": "r²SCAN+U (U = 1 eV on Cr)", "program": "dft", "known_error": "In our tests on 74 crystals, none a known magnet or with a U, 83 quadrupole couplings lay typically 10% from the measured ones, but small ones can be far off, and in four salts with nearly degenerate d orbitals Fe's Mössbauer splittings were mostly 1.6 to 3 times too large."}, "notes": ["The gradients are for atoms at rest. Vzz is the tensor's principal value of largest size. A coupling is the size of eQVzz/h, for the isotope's tabulated quadrupole moment Q (Stone, IAEA, INDC(NDS)-0833, 2021). A site's number counts its element's sites in the structure's order.", "We haven't compared a gradient at Fr with measurement, so the known error doesn't cover it.", "The gradients are those of the magnetic state, whose order, uneven filling of the orbitals or slight distortion can give a site a gradient or an asymmetry that the structure's symmetry forbids. Where it makes a site's atoms differ, the largest is given. An NQR line leaves out the hyperfine field of that order, which would split it.", "Our tests had no ²H.", "The values leave out spin–orbit coupling.", "The remaining notes are on the crystal's structure and ground state.", "Nearly all the compounds of Fr from which the hull is built are copies of like elements' compounds, so a missing competing phase is likelier than usual.", "In our tests on five chlorides and bromides, the gap in r²SCAN with a U was up to 1.5 eV too narrow. We have tested no fluoride, whose gap may be several eV too narrow.", "r²SCAN+U can choose the wrong magnetic order, or give one to a crystal that really has none."], "caution": "The crystal's structure or ground state is in some doubt; see the notes after the results.", "structure": {"cell": {"a": 7.762, "b": 6.888, "c": 10.738, "beta": 114.93}, "sites": [["Fr", "4e", 0.3663, 0.2269, 0.8398], ["Cr", "2a", 0, 0, 0], ["H", "4e", 0.1602, 0.6083, 0.9964], ["H", "4e", 0.2234, 0.7045, 0.7593], ["F", "4e", 0.0218, 0.73, 0.4243], ["F", "4e", 0.0408, 0.6263, 0.6649], ["F", "4e", 0.2518, 0.0352, 0.0625], ["F", "4e", 0.2549, 0.5114, 0.0413], ["F", "4e", 0.3493, 0.7519, 0.3222]], "relaxed_in": "r²SCAN+U (U = 1 eV on Cr)", "starting_structure": "a guess, made by putting other elements into another crystal's structure, with its cell estimated from like compounds, by learned potentials and a fit to DFT's volumes"}, "values": {"sites": {"Fr": {"Vzz_1e21_V_per_m2": 9.66, "asymmetry": 0.43}, "Cr": {"Vzz_1e21_V_per_m2": -10.2, "asymmetry": 0.34, "Vzz_axis": "towards a neighbouring F", "isotope": "53Cr", "quadrupole_coupling_size_MHz": 37.0, "highest_NQR_line_MHz": 18.8}, "H1": {"Vzz_1e21_V_per_m2": 3.28, "asymmetry": 0.01, "isotope": "2H", "quadrupole_coupling_size_MHz": 0.227, "highest_NQR_line_MHz": 0.171}, "H2": {"Vzz_1e21_V_per_m2": 2.79, "asymmetry": 0.01, "isotope": "2H", "quadrupole_coupling_size_MHz": 0.192, "highest_NQR_line_MHz": 0.145}, "F1": {"Vzz_1e21_V_per_m2": 9.86, "asymmetry": 0.46}, "F2": {"Vzz_1e21_V_per_m2": 10.5, "asymmetry": 0.37}, "F3": {"Vzz_1e21_V_per_m2": 8.73, "asymmetry": 0.75}, "F4": {"Vzz_1e21_V_per_m2": 20.8, "asymmetry": 0.03}, "F5": {"Vzz_1e21_V_per_m2": 19.4, "asymmetry": 0.02}}}, "ground_state": {"method": "r²SCAN+U", "program": "dft", "energy_above_hull_meV_per_atom": 0, "magnetic_order": "ferromagnetic", "kind_of_order_is_decided_in_this_method": false}, "notes_on_the_results": {"notes": ["By Löwdin's projections, Cr's d orbitals hold 3.92 electrons, and dxy + dx²−y² − (dxz + dyz)/2 − dz² is −0.54, with z along the axis of Vzz. These counts move charge from anions to cations, so they compare only between sites with like neighbours, and to about 0.03 electron. A positive imbalance makes Vzz more positive, but uneven p orbitals, which aren't counted, often outweigh it.", "The remaining notes are on the crystal's structure and ground state.", "The magnetic order is undecided, since the lowest states are too close to rank with confidence.", "The electrons with a U may settle in several states, and this is the lowest that a search found in this cell."]}, "run_times": {"this_property": ["r²SCAN+U single point with electric field gradients (34 atoms, 72 k-points, spin-polarised): 91 s on 16 vCPUs (Intel Xeon).", "r²SCAN+U single point (34 atoms, 72 k-points, spin-polarised): 1.7 min on 16 vCPUs (Intel Xeon).", "Together these used 51 vCPU-minutes."]}}